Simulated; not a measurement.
{"material": "amorphous SiO₂/largely crystalline HfO₂ with an oxide layer of V, at 10.9×10¹⁴ cations/cm²", "family": "thinner and thicker dipole layers between amorphous silica and largely crystalline hafnia", "design": {"dopant": "V", "codopant": null, "share": 50, "cations": 12}, "added_cations_1e14_per_cm2": {"V": 10.88}, "method": "Learned potentials made this structure. NEP89 quenched the two films, and PET-MAD relaxed them, and then, with every mass set to 25 u, melted the middle of the stack at 5000 K, held it at 3200 K for 4.5 ps, cooled it to 1400 K in 9 ps and then to 100 K, and relaxed it. r²SCAN at 500 eV (PAW, Γ point, dipole correction) then relaxed it for up to 12 steps, towards 0.12 eV/Å. Atoms tagged 0 stayed where the potentials put them, and those tagged 2 moved as one body. The undoped stacks' and crystalline oxides' values were calculated beforehand in the DFT code, with the same PAW files. A threshold shift is the vacuum step of a blank, which is the same stack with a layer of HfO₂, less this stack's. Each film's order is measured by the strongest Bragg peak of its outermost 12 cations, which is 1 in a perfect crystal. With only that many atoms, even a glass has a sizeable peak by chance. They are mostly atoms that are held during the melt, so either film can be less ordered nearer the layer. A cell counts only if a chain of bonds to oxygen joins the silica to the hafnia. By our own rule, a bond is within 1.25 times the sum of two covalent radii, or 3.1 Å for Ag, Cd, Hg, Tl, Pb, Bi and Po. This test wasn't applied to the blank's cells, or to those of the check against measurements. The blank's layer has as many cations as this one. What HSE06 adds to the blank is taken from a blank with eight.", "check_against_measurements": "At this dose the method failed its check. With La, Al and Y, mean shifts from the blank were 0.37 V off, where predicting no shift gives 0.29, though the three came out in the measured order. From the stack with no layer, which wasn't the check's zero, they were 0.20 V off. The measured values were interpolated or scaled from other doses, and the other elements and quantities are unchecked at this one. No measured shift was compared for V.", "limits": "There is no silicon channel, gate metal or fixed charge, and the layer was put at the interface by hand. The potentials have no explicit long-range electrostatics. PET-MAD's energies favour large dipoles more than r²SCAN's do, so it probably exaggerates differences between layers. The slab's free faces can set its gap. The melt's height is fixed by an assumed volume for each oxide, which the added thickness mostly repeats.", "zero_of_the_shifts": "The blank only adds HfO₂ to HfO₂, which should shift nothing, yet its vacuum step lies 0.41 ± 0.05 V from that of the stack with no layer, for an unknown cause. So the zero of these shifts is unsure by about that much, and those from the blank were mostly more negative than the measured ones.", "threshold_shift_of_all_cells_V": {"mean": -0.652, "standard_error": 0.079, "cells": 111, "mean_from_the_stack_with_no_layer": -0.259}, "left_out_of_the_mean_because": "the gap was under 0.2 eV", "r2SCAN": {"vacuum_step_hafnia_less_silica_eV": -1.524, "slab_gap_eV": 0.025, "highest_filled_state_shares": {"Si": 0.0, "O": 0.2, "Hf": 0.03, "V": 0.77}, "lowest_empty_state_shares": {"Si": 0.01, "O": 0.22, "Hf": 0.02, "V": 0.75}, "threshold_shift_V": -0.389, "largest_force_left_eV_per_angstrom": 0.377, "dopants": {"V": {"effective_coordination_number": 3.88, "oxygen_bond_angstrom": 1.735, "share_of_its_oxygens_on_Si": 0.19, "share_of_its_oxygens_on_Hf": 0.48}}, "strongest_Bragg_peak_of_the_outermost": {"Hf": 1.0, "Si": 0.66}, "fewest_bonds_to_cut_to_part_the_films": 5, "Si_O_Si_bridges": 43, "oxygens_on_one_Si": 10, "O_O_bonds": 1}, "structure_from_the_learned_potentials": {"cell_angstrom": [10.5, 10.5, 32.0], "elements": "Si O Si O O O O O O Si O O O O Si Si O Si O Si O O O O Si O Si Si O O Si O O Si Si Si O O O Si O Si O O O Si Si Si Si O O O O O O O O O O O Si Si O O Si O O Si O O O O O O O Hf Hf O O Hf O O O Hf O O Hf O Hf O O Hf O Hf O O Hf Hf O O Hf O O Hf O O O O Hf Hf Hf O O O O O Hf O Hf O O O O O O O O Hf Hf O O O Hf Hf Hf O O O O O O Hf Hf O O O V O V O O O O V V O O O V O O V O O O O O O O V O O V O O V V O O O O O V O V O", "tags": "000101000011010100011110011110011111011001010010000110010001110111100011112121111121212121212111112212112121222211122122222112111221221212221222111111111111111111111111111111111111111111", "positions_angstrom": [[9.522, 5.212, 6.593], [1.116, 10.161, 7.803], [8.882, 2.516, 6.586], [2.836, 7.199, 11.958], [2.77, 6.05, 5.76], [7.633, 2.932, 12.618], [8.828, 3.955, 5.809], [6.67, 3.954, 9.159], [2.35, 8.626, 5.878], [1.227, 9.735, 6.214], [0.47, 6.768, 12.984], [9.182, 4.936, 13.039], [7.623, 1.512, 6.319], [4.27, 8.517, 10.044], [9.323, 7.994, 6.532], [3.376, 4.524, 9.331], [2.025, 3.406, 5.498], [4.542, 7.228, 9.043], [2.175, 1.933, 7.548], [2.945, 9.436, 10.304], [5.954, 1.944, 10.965], [8.635, 0.894, 10.677], [0.556, 1.504, 9.697], [5.944, 7.46, 8.225], [6.15, 8.318, 6.845], [6.235, 1.678, 17.087], [9.394, 6.5, 13.36], [0.184, 8.065, 9.476], [2.963, 0.368, 9.526], [8.635, 5.38, 7.96], [1.447, 2.0, 6.091], [7.197, 9.052, 10.595], [3.579, 10.369, 15.714], [7.058, 8.169, 11.962], [8.883, 3.764, 11.995], [10.148, 1.382, 11.031], [1.71, 0.561, 5.37], [4.197, 3.191, 9.644], [5.68, 7.283, 11.989], [3.375, 7.465, 6.329], [9.518, 6.581, 5.75], [6.126, 2.383, 12.494], [7.717, 8.217, 6.425], [4.329, 5.792, 9.725], [3.365, 7.484, 7.954], [2.111, 4.739, 6.474], [1.39, 6.429, 11.687], [8.258, 4.146, 8.936], [6.875, 0.624, 7.485], [3.033, 4.495, 7.77], [9.944, 7.774, 8.039], [5.106, 3.586, 12.872], [10.123, 2.733, 11.884], [5.924, 9.937, 6.937], [8.842, 2.826, 8.184], [9.676, 9.148, 10.098], [4.935, 7.755, 5.873], [0.576, 4.932, 6.972], [10.242, 9.147, 5.844], [1.665, 8.666, 9.711], [8.335, 9.999, 9.889], [5.718, 2.68, 9.549], [5.98, 1.523, 8.477], [0.394, 6.751, 10.42], [4.237, 7.34, 12.808], [8.75, 4.337, 10.471], [8.374, 7.33, 12.372], [1.67, 0.915, 8.701], [10.326, 1.927, 6.214], [8.086, 10.448, 8.33], [1.885, 4.587, 10.041], [1.848, 4.83, 11.5], [6.635, 5.182, 14.477], [9.755, 9.32, 21.44], [1.426, 4.612, 26.625], [1.184, 10.211, 21.064], [8.432, 6.057, 25.095], [1.578, 3.691, 22.791], [9.203, 0.959, 15.836], [10.286, 7.583, 22.528], [10.232, 6.344, 20.95], [1.456, 6.31, 22.909], [6.674, 2.221, 24.619], [10.389, 2.556, 22.531], [1.42, 2.168, 26.562], [1.714, 1.324, 19.801], [3.175, 3.464, 26.201], [7.612, 9.165, 22.594], [6.676, 3.471, 26.206], [6.928, 0.819, 21.125], [4.929, 9.863, 26.622], [3.372, 2.61, 22.457], [10.173, 7.464, 24.604], [3.167, 7.764, 22.46], [4.922, 8.828, 22.865], [3.021, 8.397, 17.558], [6.631, 2.425, 22.574], [5.052, 10.142, 21.39], [6.679, 10.191, 24.808], [8.432, 9.869, 26.619], [1.838, 7.423, 18.819], [3.179, 4.935, 24.81], [2.861, 3.546, 20.657], [6.444, 7.367, 22.372], [10.176, 10.19, 24.798], [5.104, 3.587, 22.478], [3.174, 2.214, 24.614], [0.379, 7.261, 17.304], [4.93, 0.806, 25.099], [10.179, 8.718, 26.188], [1.427, 0.802, 25.087], [10.168, 2.218, 24.608], [8.315, 3.599, 22.512], [10.359, 3.835, 20.905], [9.125, 9.097, 16.549], [8.428, 2.176, 26.571], [4.93, 6.054, 25.098], [0.606, 9.671, 14.442], [3.181, 8.716, 26.192], [6.69, 7.469, 24.613], [3.183, 7.462, 24.609], [3.181, 10.187, 24.801], [4.923, 4.615, 26.63], [5.4, 7.039, 18.404], [3.674, 0.526, 18.362], [1.429, 7.421, 26.557], [4.969, 1.04, 22.996], [1.551, 5.04, 21.126], [8.62, 5.09, 21.131], [8.439, 7.425, 26.57], [6.678, 4.942, 24.816], [8.404, 6.41, 22.87], [8.427, 0.81, 25.093], [1.428, 6.049, 25.091], [7.53, 0.136, 17.052], [4.922, 2.172, 26.575], [8.579, 1.08, 23.038], [4.934, 7.422, 26.568], [8.428, 4.619, 26.626], [10.178, 4.936, 24.805], [4.82, 6.342, 22.88], [6.684, 8.719, 26.198], [10.175, 3.465, 26.197], [1.43, 9.863, 26.612], [8.096, 3.47, 19.795], [9.151, 6.885, 14.93], [6.696, 7.648, 19.033], [10.467, 2.863, 18.297], [10.278, 10.181, 15.899], [6.286, 9.858, 15.586], [8.132, 7.004, 17.92], [0.257, 0.239, 12.001], [0.983, 8.946, 19.554], [9.35, 6.841, 16.725], [0.549, 4.391, 17.607], [4.671, 3.728, 15.634], [4.152, 6.104, 13.852], [1.596, 4.085, 16.476], [1.572, 10.454, 13.073], [7.185, 6.379, 20.555], [4.254, 1.524, 20.74], [5.312, 3.163, 17.192], [2.108, 1.336, 13.587], [8.547, 1.083, 18.598], [9.831, 1.286, 20.896], [3.181, 9.541, 21.109], [4.397, 8.754, 13.657], [6.007, 8.508, 20.618], [1.324, 5.334, 18.932], [9.28, 2.311, 19.447], [5.69, 1.119, 13.467], [3.805, 3.092, 18.202], [8.349, 10.403, 21.785], [9.59, 5.093, 16.893], [1.124, 0.004, 16.985], [5.629, 9.964, 14.07], [5.154, 4.696, 14.249], [6.247, 4.288, 17.773], [1.404, 1.121, 22.733], [6.909, 9.272, 18.34], [2.664, 6.792, 20.658], [1.383, 8.825, 22.646], [3.229, 1.973, 19.419], [6.91, 9.296, 13.151], [2.872, 10.081, 17.126], [2.758, 9.812, 11.888]]}, "structure_after_r2SCAN": {"cell_angstrom": [10.5, 10.5, 32.0], "elements": "Si O Si O O O O O O Si O O O O Si Si O Si O Si O O O O Si O Si Si O O Si O O Si Si Si O O O Si O Si O O O Si Si Si Si O O O O O O O O O O O Si Si O O Si O O Si O O O O O O O Hf Hf O O Hf O O O Hf O O Hf O Hf O O Hf O Hf O O Hf Hf O O Hf O O Hf O O O O Hf Hf Hf O O O O O Hf O Hf O O O O O O O O Hf Hf O O O Hf Hf Hf O O O O O O Hf Hf O O O V O V O O O O V V O O O V O O V O O O O O O O V O O V O O V V O O O O O V O V O", "tags": "000101000011010100011110011110011111011001010010000110010001110111100011112121111121212121212111112212112121222211122122222112111221221212221222111111111111111111111111111111111111111111", "positions_angstrom": [[9.522, 5.212, 6.593], [1.116, 10.161, 7.803], [8.882, 2.516, 6.586], [2.885, 7.318, 11.97], [2.77, 6.05, 5.76], [7.724, 2.966, 12.627], [8.828, 3.955, 5.809], [6.67, 3.954, 9.159], [2.35, 8.626, 5.878], [1.227, 9.735, 6.214], [0.503, 6.864, 12.896], [9.276, 5.004, 12.981], [7.623, 1.512, 6.319], [4.318, 8.549, 9.991], [9.323, 7.994, 6.532], [3.384, 4.512, 9.332], [2.025, 3.406, 5.498], [4.542, 7.228, 9.043], [2.175, 1.933, 7.548], [3.026, 9.489, 10.261], [6.028, 1.94, 10.964], [8.691, 0.876, 10.71], [0.571, 1.501, 9.7], [5.944, 7.46, 8.225], [6.15, 8.318, 6.845], [6.796, 1.764, 16.925], [9.433, 6.584, 13.266], [0.23, 8.098, 9.457], [3.012, 0.399, 9.454], [8.635, 5.38, 7.96], [1.447, 2.0, 6.091], [7.218, 9.041, 10.514], [4.247, 10.591, 15.508], [7.044, 8.23, 11.926], [8.956, 3.797, 11.982], [10.201, 1.371, 11.061], [1.71, 0.561, 5.37], [4.217, 3.188, 9.646], [5.684, 7.318, 11.945], [3.375, 7.465, 6.329], [9.518, 6.581, 5.75], [6.215, 2.419, 12.487], [7.717, 8.217, 6.425], [4.309, 5.799, 9.728], [3.365, 7.484, 7.954], [2.111, 4.739, 6.474], [1.474, 6.517, 11.652], [8.258, 4.146, 8.936], [6.875, 0.624, 7.485], [3.033, 4.495, 7.77], [9.944, 7.774, 8.039], [5.223, 3.676, 12.757], [10.183, 2.747, 11.879], [5.924, 9.937, 6.937], [8.842, 2.826, 8.184], [9.719, 9.167, 10.084], [4.935, 7.755, 5.873], [0.576, 4.932, 6.972], [10.242, 9.147, 5.844], [1.694, 8.742, 9.755], [8.366, 10.004, 9.884], [5.736, 2.674, 9.561], [5.98, 1.523, 8.477], [0.503, 6.757, 10.342], [4.291, 7.432, 12.844], [8.788, 4.338, 10.452], [8.378, 7.388, 12.311], [1.67, 0.915, 8.701], [10.326, 1.927, 6.214], [8.086, 10.448, 8.33], [1.907, 4.53, 10.079], [1.985, 4.924, 11.493], [6.761, 5.449, 14.148], [10.309, 9.44, 20.965], [1.898, 4.685, 26.395], [1.705, 10.279, 20.751], [8.903, 6.13, 24.865], [2.049, 3.77, 22.581], [9.711, 0.911, 15.561], [10.61, 7.809, 22.278], [10.677, 6.481, 20.768], [1.907, 6.425, 22.706], [7.146, 2.294, 24.389], [10.841, 2.62, 22.294], [1.892, 2.242, 26.332], [2.1, 1.43, 19.498], [3.647, 3.537, 25.971], [8.543, 9.001, 22.465], [7.148, 3.544, 25.976], [7.366, 0.905, 20.955], [5.401, 9.936, 26.392], [3.846, 2.692, 22.259], [10.645, 7.537, 24.374], [3.631, 7.867, 22.243], [5.435, 8.936, 22.644], [3.539, 8.502, 17.233], [7.129, 2.484, 22.343], [5.52, 10.26, 21.176], [7.151, 10.264, 24.578], [8.904, 9.942, 26.389], [2.465, 7.465, 18.574], [3.651, 5.008, 24.58], [3.309, 3.642, 20.442], [6.978, 7.496, 22.187], [10.648, 10.263, 24.568], [5.582, 3.643, 22.249], [3.646, 2.287, 24.384], [0.911, 6.941, 17.154], [5.401, 0.879, 24.869], [10.651, 8.791, 25.958], [1.899, 0.876, 24.857], [10.64, 2.291, 24.378], [8.788, 3.656, 22.278], [10.839, 3.953, 20.709], [9.806, 9.126, 16.584], [8.899, 2.249, 26.341], [5.401, 6.126, 24.868], [1.087, 9.521, 14.346], [3.652, 8.789, 25.962], [7.161, 7.542, 24.383], [3.655, 7.536, 24.379], [3.653, 10.26, 24.571], [5.395, 4.688, 26.4], [5.847, 7.266, 18.297], [4.132, 0.569, 18.18], [1.901, 7.494, 26.327], [5.424, 1.12, 22.791], [1.997, 5.19, 20.962], [9.091, 5.189, 20.93], [8.911, 7.498, 26.34], [7.15, 5.015, 24.586], [8.861, 6.377, 22.692], [8.899, 0.883, 24.863], [1.9, 6.122, 24.861], [8.095, 0.238, 16.89], [5.394, 2.244, 26.345], [9.044, 1.132, 22.816], [5.406, 7.495, 26.338], [8.9, 4.692, 26.396], [10.65, 5.009, 24.575], [5.329, 6.454, 22.676], [7.156, 8.792, 25.968], [10.646, 3.538, 25.967], [1.902, 9.936, 26.382], [8.604, 3.623, 19.545], [9.27, 7.05, 14.824], [7.209, 7.78, 18.893], [10.986, 3.28, 18.08], [10.838, 10.201, 15.784], [6.807, 9.912, 15.465], [8.575, 7.063, 17.797], [0.396, 0.258, 12.012], [1.591, 8.993, 19.224], [9.723, 6.848, 16.553], [1.042, 4.834, 17.338], [5.139, 3.773, 15.491], [4.183, 6.12, 13.809], [2.099, 4.462, 16.238], [1.798, 10.517, 13.002], [7.658, 6.491, 20.374], [4.592, 1.571, 20.577], [5.864, 3.238, 17.02], [2.261, 1.397, 13.592], [9.204, 1.296, 18.269], [10.24, 1.438, 20.663], [3.672, 9.568, 20.889], [4.487, 8.771, 13.75], [6.666, 8.71, 20.48], [1.927, 5.436, 18.834], [9.863, 2.544, 19.185], [5.828, 1.228, 13.533], [4.392, 3.154, 18.033], [8.883, 10.454, 21.491], [9.891, 5.142, 16.526], [1.72, 0.183, 16.753], [5.738, 10.08, 14.199], [5.318, 4.814, 14.106], [6.78, 4.412, 17.536], [1.881, 1.193, 22.469], [7.504, 9.413, 18.193], [3.213, 6.886, 20.469], [1.809, 8.911, 22.374], [3.606, 2.203, 19.276], [6.849, 9.406, 13.009], [3.444, 10.205, 16.923], [2.994, 9.946, 11.824]]}, "notes_on_the_results": {"note": "This is one small cell. Its step scatters from cell to cell by 0.6 to 1.2 V, depending on the layer, so only the mean of many is a prediction. A state's shares are as the DFT code divides it among the atoms, and another division would give other shares. In 27 of the 111 cells in the mean, cutting 3 bonds or fewer would part the two films. The other 84 have a mean shift of −0.61 ± 0.08 V."}, "run_times": ["melt and quench of 2 cells with the learned potential PET-MAD, 64 runs (186 atoms): 2,496 to 8,073 s each on 4 vCPUs (AMD EPYC, Intel Xeon).", "r²SCAN relaxation, 127 runs (186 atoms): 136 to 1,476 s each on 16 vCPUs (AMD EPYC, Intel Xeon).", "HSE06 single point, 4 runs (186 atoms): 783 to 1,793 s each on 16 vCPUs (AMD EPYC, Intel Xeon)."]}